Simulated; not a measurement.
{"formula": "Sr4AgAu", "space_group": "P4/mmm", "property": "orbital make-up of the electronic states", "method": {"name": "r²SCAN, with Löwdin's projections of the states", "program": "our DFT code", "known_error": "In our tests on 61 crystals, our DFT code and VASP agreed within 0.05 eV on a centre and 1 point on a share nine times in ten, but another choice of orbitals often changes a share by 10 to 60% of itself, and typically moves a centre by 0.1 eV, or by 0.3 for an early metal's d and 0.7 for a metal's p."}, "notes": ["Our DFT code projects the states on free atoms' orbitals, made orthogonal by Löwdin's method, and our own script averages over energy, so counts and shares are approximate.", "A shell's centre is the mean energy of the middle 80% of its filled states, over all its element's atoms, and its marks are the means around their 10% and 90% points. Its count includes its share of the bonds, so a formally empty shell has one too.", "Energies are from the Fermi level, and states are counted down to −12 eV. A shell may have gaps between its marks, so its centre is a mean and needn't be a level. Weight in a distant band can pull a mark far out, and the centre too.", "Densities of states are of both spins, and are converged to about 5%, except beside narrow peaks and in dips. Those at the Fermi level are averaged over about 0.1 eV, so beside a steep edge they take in its tail.", "The rest of the states lies in shells that aren't named, such as most elements' outer s, or in no orbital, as between the atoms. Most metals' empty p shells aren't projected on, so their neighbours' counts and shares take in part of that weight.", "The empty d shell of Sr is projected on for the shares, and not for the counts.", "The d shell of Sr is wide enough to take in part of the neighbours' states, so its weight at the Fermi level can be too high.", "These states are calculated without spin–orbit coupling, which would split Au 5d."], "caution": "The crystal's structure or ground state is in some doubt; see the notes after the results.", "structure": {"cell": {"a": 5.463, "c": 7.704}, "sites": [["Sr", "4i", 0, 0.5, 0.2565], ["Ag", "1a", 0, 0, 0], ["Au", "1d", 0.5, 0.5, 0.5]], "relaxed_in": "r²SCAN", "starting_structure": "a calculated one from the Alexandria database"}, "values": {"filled_shells": {"Ag 4d": {"electrons_per_atom": 9.9, "centre_eV": -5.23, "lower_mark_eV": -5.3, "upper_mark_eV": -5.2}, "Au 5d": {"electrons_per_atom": 9.9, "centre_eV": -4.8, "lower_mark_eV": -4.9, "upper_mark_eV": -4.7}}, "states_at_the_fermi_level_per_eV_per_atom": 0.82, "mean_states_per_eV_per_atom_in_ranges_from_the_fermi_level": {"−1.5 to 0 eV": 0.56, "−0.3 to 0 eV": 0.63, "0 to 0.3 eV": 1.24, "0 to 1.5 eV": 0.99}, "shares_at_the_fermi_level_percent": {"Sr 4d": 73, "Au 5d": 1, "the rest": 27}, "states_at_the_fermi_level_per_eV_per_atom_of_its_element": {"Sr 4d": 0.89, "Ag 4d": 0.019, "Au 5d": 0.025}}, "ground_state": {"method": "r²SCAN", "program": "our DFT code", "energy_above_hull_meV_per_atom": 84, "magnetic_order": "ferromagnetic", "kind_of_order_is_decided_in_this_method": false}, "notes_on_the_results": {"notes": ["Within 1.5 eV of the Fermi level the density of states, per eV and atom and averaged over about 0.1 eV, is highest (1.39) at +0.55 eV. It stays above half of that from −0.08 to +0.78 eV. Within 1.5 eV of the Fermi level it is lowest (0.18) at −0.80 eV.", "The remaining notes are on the crystal's structure and ground state.", "The magnetic order is undecided, since no order with opposed spins was tried. DFT often gives a metal weak moments that the real one lacks, so this one's may not be real."]}, "run_times": {"this_property": ["Our DFT code, r²SCAN single point with density of states, 6 runs (6 atoms, 1,296-point k-mesh for the density of states, spin-polarised): from 34 s (245 k-points) to 2.2 min (700 k-points) on 16 vCPUs (Intel Xeon), summing to 7.3 min.", "Of these, the runs added for the analysis of the shells (methods run: r²SCAN) used 64 vCPU-minutes.", "Of these, the runs added for the analysis of the Fermi level (methods run: r²SCAN) used 53 vCPU-minutes.", "A calculation may also rest on runs that weren't added for it."]}}